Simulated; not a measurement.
{"formula": "La2Ir2Si2C", "space_group": "C2/m", "property": "orbital make-up of the electronic states", "method": {"name": "r²SCAN, with Löwdin's projections of the states", "program": "our DFT code", "known_error": "In our tests on 61 crystals, our DFT code and VASP agreed within 0.05 eV on a centre and 1 point on a share nine times in ten, but another choice of orbitals often changes a share by 10 to 60% of itself, and typically moves a centre by 0.1 eV, or by 0.3 for an early metal's d and 0.7 for a metal's p."}, "notes": ["Our DFT code projects the states on free atoms' orbitals, made orthogonal by Löwdin's method, and our own script averages over energy, so counts and shares are approximate.", "A shell's centre is the mean energy of the middle 80% of its filled states, over all its element's atoms, and its marks are the means around their 10% and 90% points. Its count includes its share of the bonds, so a formally empty shell has one too.", "Energies are from the Fermi level, and states are counted down to −12 eV, or −17 for La 5d, Si 3p and C 2p. A shell may have gaps between its marks, so its centre is a mean and needn't be a level. Weight in a distant band can pull a mark far out, and the centre too.", "Densities of states are of both spins, and are converged to about 5%, except beside narrow peaks and in dips. Those at the Fermi level are averaged over about 0.1 eV, so beside a steep edge they take in its tail.", "The rest of the states lies in shells that aren't named, such as most elements' outer s, or in no orbital, as between the atoms. Most metals' empty p shells aren't projected on, so their neighbours' counts and shares take in part of that weight.", "The d shell of La is wide enough to take in part of the neighbours' states, so its weight in the filled states and at the Fermi level can be too high.", "The f shell of La is empty in the free atom, so its count is mixed in from other states, and its weight in the filled states and at the Fermi level depends much on the projection.", "These states are calculated without spin–orbit coupling, which would split Ir 5d."], "values": {"filled_shells": {"La 5d": {"electrons_per_atom": 2.2, "centre_eV": -2.9, "lower_mark_eV": -8.1, "upper_mark_eV": -0.5}, "La 4f": {"electrons_per_atom": 0.2, "centre_eV": -1.94, "lower_mark_eV": -5.5, "upper_mark_eV": -0.2}, "Ir 5d": {"electrons_per_atom": 7.7, "centre_eV": -4.09, "lower_mark_eV": -6.6, "upper_mark_eV": -1.6}, "Si 3p": {"electrons_per_atom": 2.8, "centre_eV": -3.5, "lower_mark_eV": -6.0, "upper_mark_eV": -1.0}, "C 2p": {"electrons_per_atom": 3.1, "centre_eV": -4.91, "lower_mark_eV": -6.8, "upper_mark_eV": -1.5}}, "states_at_the_fermi_level_per_eV_per_atom": 0.54, "mean_states_per_eV_per_atom_in_ranges_from_the_fermi_level": {"−1.5 to 0 eV": 0.41, "−0.3 to 0 eV": 0.42, "0 to 0.3 eV": 0.53, "0 to 1.5 eV": 0.57}, "shares_at_the_fermi_level_percent": {"La 5d": 39, "Ir 5d": 23, "Si 3p": 14, "La 4f": 7, "C 2p": 7, "the rest": 9}, "states_at_the_fermi_level_per_eV_per_atom_of_its_element": {"La 5d": 0.74, "La 4f": 0.14, "Ir 5d": 0.43, "Si 3p": 0.26, "C 2p": 0.26}}, "structure": {"cell": {"a": 11.37, "b": 4.105, "c": 7.222, "beta": 127.3}, "sites": [["La", "4i", 0.4339, 0, 0.6869], ["Ir", "4i", 0.1907, 0, 0.0728], ["Si", "4i", 0.1803, 0, 0.7284], ["C", "2a", 0, 0, 0]], "relaxed_in": "r²SCAN", "starting_structure": "a calculated one from the Alexandria database"}, "ground_state": {"method": "r²SCAN", "program": "our DFT code", "energy_above_hull_meV_per_atom": 80, "magnetic_order": "none"}, "notes_on_the_results": {"notes": ["Within 1.5 eV of the Fermi level the density of states, per eV and atom and averaged over about 0.1 eV, is highest (0.77) at +0.95 eV. Within 1.5 eV of the Fermi level it is lowest (0.32) at −1.30 eV."]}, "run_times": {"this_property": ["Our DFT code, r²SCAN single point with density of states (7 atoms, 10×10×10 k-mesh, 18×18×18 k-mesh for the density of states): 50 s on 16 vCPUs (AMD EPYC)."]}}